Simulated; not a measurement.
{"property": "core-level binding energies and their shifts (XPS)", "surface": "bare Ru(0001)", "species": "SiH3(NiPr2) ((diisopropylamino)silane), after a reaction on the surface. It is split into C6H14NSi (bonded to the surface's Ru) and 3 × H (bonded to the surface's Ru). Within the adsorbate 3 Si–H bonds opened.", "structure_from": "r²SCAN+rVV10 in our DFT code relaxed it, after a search with a learned potential. That search was for the whole adsorbate and met this product on the way, so other products may lie lower, and the barrier to it wasn't calculated. In that functional it lies at -4.65 eV from the clean slab and the free adsorbate.", "series": ["Core levels of the products of the adsorption of the monoaminosilanes on bare Ru(0001), changing the amino group", "Core levels of the products of the adsorption of SiH3(NiPr2) on the close-packed faces of bare metals, changing the metal", "Core levels of the products of the adsorption of SiH3(NiPr2) on the metals, nitrides and oxides that meet in selective deposition, changing the surface", "Core levels of the products of the adsorption of SiH3(NiPr2) on Ru(0001), changing how the surface is ended"], "slab": "The slab was cut from the bulk crystal, with 4 atomic layers. The lowest 2 are held at the bulk's places. Here its cell has 64 Ru, Si, 17 H, 6 C and N in all, on 1.01 nm², which makes 0.99 of the added species per nm².", "definition": "A binding energy is the energy that takes one electron out of that atom's core shell, with the other electrons relaxed and the nuclei held, as in the main line of an X-ray photoelectron spectrum (XPS). It counts from the Fermi level. For a shift from a gas, the clean face's work function is added. A shift is this line less the other, so that a positive one is a higher binding energy. Its initial-state part is the change in the depth of the shell's Kohn–Sham level without a hole, and its final-state part is the rest, which is negative where the hole is better screened. Satellites, multiplets and vibrations are left out.", "method": "Plane-wave PAW DFT in VASP 6.6.1, in r²SCAN, RPBE and PBEsol, all on that one structure, with a cutoff of 450 eV, real-space projectors, Gaussian smearing of 0.15 eV, a shifted 3×3 mesh, and the Coulomb kernel cut off across the vacuum. The PAW files are Ru, Si_GW, H, C and N_GW. Each energy is the difference of two self-consistent total energies, with and without the hole (ΔSCF). The hole is spherical and has no spin, and the rest of the core is frozen. The runs have no spin. The electron goes to the Fermi level. Our own classical correction, for a charge and its mirror image with the calculated dipole, takes out the repulsion of the hole's periodic images. Charges are Bader's, from critic2, and count the hole's own. They're only a rough guide to a shift, since a hole makes its atom's basin swell, and the border between two atoms of one element moves easily. So a species' gain of Bader electrons overstates what the hole draws from the slab, most of all where its atom is bonded to the surface. A bond here is a distance within about 0.4 Å of the sum of two covalent radii. For H that is 0.3 Å, so a line's fragment may be named without an H that bridges to the surface.", "scale": "The calculation gives only differences, so each functional is made to match one measured line of each element, which no shift depends on: Si 2p3/2 at 107.1 eV in SiH4 gas (our estimate from the 107.3 eV that Ozaki et al., 2016 give for Si 2p, which we take for the doublet's centre); N 1s at 405.52 eV in NH3 gas (as given by Jana and Herbert, 2023); C 1s at 290.84 eV in CH4 gas (as given by Wang and Chong, 2025); Ru 3d5/2 at 280 eV from the Fermi level in ruthenium (as given by the X-Ray Data Booklet).", "known_errors": "Our lab check was on faces of metals, clean and with atoms or small molecules. r²SCAN missed 19 measured shifts of the substrate's own top atoms by 0.07 eV on average, or 20% of their mean size (RPBE by 0.06 eV and PBEsol by 0.06 eV), and by 0.1 at most, and had the right sign in 15 of the 15 of 0.2 eV or more. It missed 34 binding energies by 0.20 eV on average, or 0.05% (RPBE by 0.26 eV and PBEsol by 0.27 eV), and by 0.7 at most. In a change of those from one species or surface to another it missed by 0.29 eV, or 23% of the changes' mean size. That met our own marks. It had no case like this one, with such a species on this sort of substrate, so these values' errors may be larger. On the molecules by which we chose the PAW files, r²SCAN's shifts differed on average from those of all-electron PySCF, whose whole core relaxes, by 0.18 eV for Si (7%; 6 molecules; 0.11 eV in the final-state part alone), 0.04 eV for N (1%; 8 molecules; 0.02 eV in the final-state part alone), 0.05 eV for C (1%; 10 molecules; 0.03 eV in the final-state part alone) and 0.34 eV for Ru (5%; 3 molecules; 0.07 eV in the final-state part alone). In tests on Al, Cu or Ru, a line moved by 0.02 eV on average and 0.07 at most with the holes twice as far apart, at the same coverage (6 holes, in PBEsol); by 0.01 eV on average and 0.02 at most with a finer k-mesh (6 holes, in PBEsol); by 0.04 eV on average and 0.14 at most with a cutoff of 600 eV and exact projectors (6 holes, in r²SCAN). At the top of a tall species the holes' distance moved one by 0.11 eV. No thicker slab of a metal was tested. No shift of a surface species from a free molecule was checked against measurements, and such a one also has the error of the face's vacuum level. The lines are for this coverage, and include the field of the species in the other cells. In three PBEsol tests outside metals, a quarter of the coverage moved a line by 0.14 to 0.37 eV, or 14 to 27% of the species' change to the vacuum level. A line also depends on its structure: bonds 0.02 Å shorter moved one molecule's Hf 4f by 0.22 eV.", "substrate": {"about": "Its own lines are of a hole in a supercell of 96 atoms of the bulk crystal, at the slab's calculated lattice. The scales' crystals have lattices of their own, so even a pure metal's line can differ a little from the one that sets its scale.", "binding_energy_eV": {"Ru 3d5/2": {"r²SCAN": 279.99, "RPBE": 280.0, "PBEsol": 279.99}}, "clean_face's_work_function_eV": {"r²SCAN": 5.05, "RPBE": 4.87, "PBEsol": 5.17}, "work_function_with_the_species_in_r²SCAN_eV": 4.1}, "lines": [{"line": "Si 2p3/2", "atom": "Si1", "which_is": "Si in C6H14NSi, bonded to N, and to 3 Ru of the surface", "atoms_like_it_with_itself": 1, "bond_lengths_ang": {"N": [1.69], "surface Ru": [2.31, 2.35, 2.38]}, "height_over_the_clean_face's_outermost_heavy_atom_ang": 1.8, "binding_energy_eV": {"r²SCAN": 99.12, "RPBE": 99.18, "PBEsol": 99.28}, "shifts": [{"from": "free SiH3(NiPr2)'s Si bonded to 3 H and N", "eV": {"r²SCAN": -2.24, "RPBE": -2.3, "PBEsol": -1.93}, "initial-state_part_in_r²SCAN_eV": 1.23, "final-state_part_in_r²SCAN_eV": -3.47}], "in_r²SCAN": {"bader_charge_without_and_with_the_hole_e": [1.48, 0.66], "species'_gain_of_bader_electrons_with_the_hole": 1.65, "correction_for_the_hole's_images_already_included_eV": 0.0}}, {"line": "N 1s", "atom": "N2", "which_is": "N in C6H14NSi, bonded to 2 C and Si", "atoms_like_it_with_itself": 1, "bond_lengths_ang": {"C": [1.47, 1.48], "Si": [1.69]}, "height_over_the_clean_face's_outermost_heavy_atom_ang": 3.4, "binding_energy_eV": {"r²SCAN": 397.78, "RPBE": 397.85, "PBEsol": 397.94}, "shifts": [{"from": "free SiH3(NiPr2)'s N bonded to 2 C and Si", "eV": {"r²SCAN": -0.8, "RPBE": -0.88, "PBEsol": -0.69}, "initial-state_part_in_r²SCAN_eV": 1.52, "final-state_part_in_r²SCAN_eV": -2.32}], "in_r²SCAN": {"bader_charge_without_and_with_the_hole_e": [-1.56, -1.35], "species'_gain_of_bader_electrons_with_the_hole": 0.78, "correction_for_the_hole's_images_already_included_eV": -0.11}}, {"line": "C 1s", "atom": "C3", "which_is": "C in C6H14NSi, bonded to H, N and 2 C", "atoms_like_it_with_itself": 2, "bond_lengths_ang": {"H": [1.09], "N": [1.47], "C": [1.53, 1.53]}, "height_over_the_clean_face's_outermost_heavy_atom_ang": 4.4, "doubt": "With a hole in every cell the work function is under 2 eV, so the species probably draws too many electrons. In one such test, putting the holes twice as far apart cut those by 30%, and the line by 0.11 eV. The hole draws much of an electron from the slab, although it lies over 4 Å above the surface. That state may be weak in a spectrum, whose main line would then lie higher.", "binding_energy_eV": {"r²SCAN": 285.82, "RPBE": 285.86, "PBEsol": 285.83}, "shifts": [{"from": "free SiH3(NiPr2)'s C bonded to H, N and 2 C", "eV": {"r²SCAN": -0.49, "RPBE": -0.56, "PBEsol": -0.42}, "initial-state_part_in_r²SCAN_eV": 1.01, "final-state_part_in_r²SCAN_eV": -1.5}], "in_r²SCAN": {"bader_charge_without_and_with_the_hole_e": [0.4, -0.71], "species'_gain_of_bader_electrons_with_the_hole": 0.57, "correction_for_the_hole's_images_already_included_eV": -0.23}}, {"line": "C 1s", "atom": "C4", "which_is": "C in C6H14NSi, bonded to 3 H and C", "atoms_like_it_with_itself": 4, "bond_lengths_ang": {"H": [1.09, 1.09, 1.09], "C": [1.53]}, "height_over_the_clean_face's_outermost_heavy_atom_ang": 4.2, "doubt": "With a hole in every cell the work function is under 2 eV, so the species probably draws too many electrons. In one such test, putting the holes twice as far apart cut those by 30%, and the line by 0.11 eV. The hole draws much of an electron from the slab, although it lies over 4 Å above the surface. That state may be weak in a spectrum, whose main line would then lie higher.", "binding_energy_eV": {"r²SCAN": 284.58, "RPBE": 284.66, "PBEsol": 284.53}, "shifts": [{"from": "free SiH3(NiPr2)'s C bonded to 3 H and C", "eV": {"r²SCAN": -0.67, "RPBE": -0.73, "PBEsol": -0.63}, "initial-state_part_in_r²SCAN_eV": 0.83, "final-state_part_in_r²SCAN_eV": -1.5}], "in_r²SCAN": {"bader_charge_without_and_with_the_hole_e": [0.02, -1.12], "species'_gain_of_bader_electrons_with_the_hole": 0.49, "range_of_the_like_atoms'_initial-state_shifts_from_this_one_eV": [-0.01, 0.1], "correction_for_the_hole's_images_already_included_eV": -0.21}}, {"line": "Ru 3d5/2", "atom": "Ru5", "which_is": "surface Ru bonded to H and 9 Ru, and to Si of the species", "atoms_like_it_with_itself": 3, "bond_lengths_ang": {"H": [1.81], "Ru": "2.61 to 2.81", "species Si": [2.35]}, "height_over_the_clean_face's_outermost_heavy_atom_ang": 0.1, "binding_energy_eV": {"r²SCAN": 279.63, "RPBE": 279.64, "PBEsol": 279.62}, "shifts": [{"from": "the substrate's own line", "eV": {"r²SCAN": -0.37, "RPBE": -0.36, "PBEsol": -0.37}, "initial-state_part_in_r²SCAN_eV": -0.39, "final-state_part_in_r²SCAN_eV": 0.02}], "in_r²SCAN": {"bader_charge_without_and_with_the_hole_e": [-0.19, -0.47], "correction_for_the_hole's_images_already_included_eV": 0.0}}, {"line": "Ru 3d5/2", "atom": "Ru6", "which_is": "surface Ru bonded to H and 9 Ru", "atoms_like_it_with_itself": 6, "bond_lengths_ang": {"H": [1.86], "Ru": "2.58 to 2.74"}, "height_over_the_clean_face's_outermost_heavy_atom_ang": 0.0, "binding_energy_eV": {"r²SCAN": 279.69, "RPBE": 279.69, "PBEsol": 279.69}, "shifts": [{"from": "the substrate's own line", "eV": {"r²SCAN": -0.31, "RPBE": -0.31, "PBEsol": -0.3}, "initial-state_part_in_r²SCAN_eV": -0.24, "final-state_part_in_r²SCAN_eV": -0.07}], "in_r²SCAN": {"bader_charge_without_and_with_the_hole_e": [0.0, -0.28], "correction_for_the_hole's_images_already_included_eV": 0.0}}], "agreement_of_the_functionals": {"shifts_whose_sign_they_agree_on": 6, "shifts_whose_sign_they_disagree_on": 0, "their_mean_span": "0.13 eV, or 17% of the shifts' mean size"}, "clean_face's_top_atoms'_binding_energies_in_r²SCAN_eV": ["Ru bonded to 9 Ru, 0.0 Å deep: 279.65", "Ru bonded to 12 Ru, 2.0 Å deep: 280.16"], "structure": {"about": "In Å, with z along the outward normal. The atoms with lines are numbered, and the rest of the species and the slab's nearest atoms follow.", "cell_ang": [[10.788, 0.0, 0.0], [-5.394, 9.343, 0.0], [0.0, 0.0, 23.0]], "atoms": ["Si1 0.00 0.00 0.00", "N2 0.18 0.12 1.68", "C3 -0.64 -0.62 2.66", "C4 -0.55 -2.13 2.43", "Ru5 0.07 1.61 -1.70", "Ru6 4.14 -0.81 -1.75", "C 2.35 0.21 2.88", "C 1.25 1.00 2.18", "C 0.69 2.13 3.04", "C -2.08 -0.14 2.64", "H 1.97 -0.28 3.78", "H 2.75 -0.56 2.21", "H 3.16 0.87 3.18", "H 1.70 1.46 1.29", "H 0.22 1.75 3.94", "H -0.05 2.71 2.47", "H 1.50 2.81 3.33", "H -0.21 -0.40 3.64", "H -2.54 -0.34 1.67", "H -2.14 0.94 2.82", "H -2.67 -0.65 3.41", "H 0.49 -2.46 2.43", "H -1.10 -2.67 3.20", "H -0.98 -2.40 1.46", "H 0.07 3.07 -0.64", "H 2.80 -0.12 -0.67", "Ru -1.33 -0.83 -1.69", "Ru 1.46 -0.83 -1.69", "Ru 4.11 -2.35 -3.83", "Ru 5.47 -0.01 -3.83", "Ru -1.28 2.32 -3.82", "Ru 2.77 -0.01 -3.82", "Ru 1.42 2.32 -3.83", "H -2.61 -1.56 -0.66", "Ru 6.78 -0.79 -1.76", "Ru 5.45 -3.12 -1.78", "Ru -1.30 3.89 -1.75", "Ru 1.43 3.89 -1.76", "Ru 0.07 -0.02 -3.83", "Ru 2.76 -3.13 -1.78", "Ru 5.48 1.55 -1.77", "Ru 2.79 1.57 -1.75", "Ru -2.66 1.56 -1.77", "Ru 0.08 -3.15 -1.77"]}, "run_times": ["the ground state of a slab in VASP, in PBEsol and then RPBE and then r²SCAN (89 atoms): 1,668 s on 16 vCPUs (AMD EPYC).", "a core hole of a slab in VASP, in PBEsol and then RPBE and then r²SCAN, 6 runs (89 atoms): 1,266 to 2,593 s each on 16 vCPUs (AMD EPYC, Intel Xeon)."]}